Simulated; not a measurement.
{"formula": "Ge3Ir2S3", "space_group": "R-3", "property": "effective masses", "method": {"name": "r²SCAN without spin–orbit coupling or phonons, as the bare bands' conductivity masses, averaged over each edge's carriers at 300 K", "program": "The DFT code and BoltzTraP2 26.3.1", "known_error": "In our tests against HSE06 with spin–orbit coupling, r²SCAN's mean masses were 8% off for the electrons of 12 semiconductors and 13% off for the holes of nine, which were mostly too light."}, "notes": ["A carrier's mass is the harmonic mean over directions.", "The distance to the next band is the least at one k-point, among the states within 0.1 eV of the edge.", "Coordinates of k are in the reciprocal axes of the conventional cell.", "The remaining notes are on the crystal's structure and ground state.", "The gap in r²SCAN is typically 20 to 30% too narrow, by our tests."], "values": {"electron_mass_mₑ": 1.9, "electron_masses_by_direction_mₑ": {"in the ab plane": 3.1, "along c": 1.0}, "electron_density_of_states_mass_mₑ": 4.3, "effective_density_of_conduction_states_at_300_K_per_cm3": 2.2e+20, "conduction_bottom_at": "zone-boundary point k = (0, 0, 1.5)", "distance_to_the_next_conduction_band_eV": 0.0, "hole_mass_mₑ": 0.22, "hole_masses_by_direction_mₑ": {"in the ab plane": 0.23, "along c": 0.22}, "hole_density_of_states_mass_mₑ": 0.21, "effective_density_of_valence_states_at_300_K_per_cm3": 2.4e+18, "valence_top_at": "Γ", "distance_to_the_next_valence_band_eV": 0.86}, "structure": {"cell": {"a": 11.768, "c": 14.482}, "sites": [["Ge", "18f", 0.0168, 0.1781, 0.3399], ["Ge", "18f", 0.0588, 0.6, 0.6027], ["Ir", "6c", 0, 0, 0.2482], ["Ir", "18f", 0.0004, 0.4987, 0.7528], ["S", "18f", 0.0251, 0.1881, 0.8348], ["S", "18f", 0.0508, 0.596, 0.0958]], "relaxed_in": "r²SCAN", "starting_structure": "a calculated one from the Open Quantum Materials Database"}, "ground_state": {"method": "r²SCAN", "program": "dft", "energy_above_hull_meV_per_atom": 0, "magnetic_order": "none"}, "run_times": {"this_property": ["r²SCAN single point with band energies, 6 runs (32 atoms, 3×3×3 k-mesh): from 16 s (bands at 20 k-points) to 82 s (bands at 320 k-points) on 16 vCPUs (AMD EPYC), summing to 5.3 min.", "BoltzTraP2, band interpolation and Boltzmann transport (32 atoms, 7 bands, 564 irreducible k-points): 12 s on 4 vCPUs (AMD EPYC).", "Together these used 85 vCPU-minutes."]}}